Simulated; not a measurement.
{"formula": "HgGa2Se4", "space_group": "I-4", "property": "quasiparticle band gap", "method": {"name": "G₀W₀ from r²SCAN, without phonons or spin–orbit coupling, but for the values that name the coupling", "program": "dft", "known_error": "In our tests on 16 semiconductors with heavy atoms, none an oxide, G₀W₀ from r²SCAN missed the measured band gap by 0.2 eV on average without spin–orbit coupling, and by 0.13 with it."}, "notes": ["For the gap with spin–orbit coupling, each band edge is moved as the coupling moves it in r²SCAN.", "The DFT code gives the quasiparticle levels, and our own scripts extrapolate them in plane waves and k-points and interpolate them onto a denser mesh of k-points."], "values": {"band_gap_eV": 2.13, "gap_type": "direct", "valence_top_at": "Γ", "conduction_bottom_at": "Γ", "least_direct_gap_eV": 2.13, "numerical_error_eV": 0.06, "quasiparticle_weight_at_valence_top": 0.77, "quasiparticle_weight_at_conduction_bottom": 0.79, "gap_between_the_same_states_in_r²SCAN_eV": 1.44, "gap_between_the_same_states_with_bare_exchange_eV": 7.0, "band_gap_with_spin_orbit_eV": 2.0, "least_direct_gap_with_spin_orbit_eV": 2.0}, "measured": ["The measured band gap is 1.93 eV, a direct gap, at an unstated temperature, taken here to be of the form with space group I-4 (quoted by Chi et al., RSC Advances, 2017).", "A measured gap includes the effects of vibrations and of spin–orbit coupling, which usually narrow it, and an optical one is lower again by the exciton's binding. Where the gap is indirect, a value that isn't said to be direct or indirect may be the lowest direct gap.", "Measured: band gap 1.8 eV (powder, 295 K, diffuse reflectance).", "Measured: band gap 1.95 eV (defect chalcopyrite, 298 K).", "Measured: band gap 1.95 eV (300 K, unpolarized, optical absorption).", "Measured: smallest direct gap 1.95 eV (thiogallate, 300 K, optical)."], "structure": {"cell": {"a": 5.756, "c": 10.782}, "sites": [["Hg", "2a", 0, 0, 0], ["Ga", "2b", 0, 0, 0.5], ["Ga", "2c", 0, 0.5, 0.25], ["Se", "8g", 0.2227, 0.24, 0.64]], "relaxed_in": "r²SCAN+rVV10", "starting_structure": "a calculated one from the Materials Project"}, "ground_state": {"method": "r²SCAN+rVV10", "program": "dft", "energy_above_hull_meV_per_atom": 0, "band_gap_eV": 1.41, "band_gap_with_spin_orbit_eV": 1.29, "magnetic_order": "none"}, "notes_on_the_results": {"notes": ["G₀W₀ starts from r²SCAN without rVV10, whose gap on this structure is 1.44 eV.", "On 64 k-points, with the screening and the empty bands cut off at 100 eV, G₀W₀'s gap is an unconverged 2.08 eV. Extrapolating the mesh, from 32 and 64 points, changes that by +0.02 eV. Extrapolating the basis, by runs with harder PAW files and cutoffs of up to 260 eV on a coarser mesh, and by a remainder that is fitted to higher cutoffs in small cells, changes it by +0.03 eV. The numerical error is about ±0.06 eV, mostly from the basis."]}, "run_times": {"this_property": ["G₀W₀@r²SCAN quasiparticle energies with their ground state, 5 runs (7 atoms): from 9 s (4 k-points, 461 bands, 100 eV screening cutoff) to 70 s (4 k-points, 1,763 bands, 260 eV screening cutoff) on 4 vCPUs (Intel Xeon), summing to 2.6 min.", "G₀W₀@r²SCAN quasiparticle energies with their ground state (7 atoms, 4×4×4 k-mesh, 461 bands, 100 eV screening cutoff): 49 s on 16 vCPUs (Intel Xeon).", "r²SCAN+rVV10 single point with band energies (7 atoms, 4×4×4 k-mesh, bands at 11 k-points): 9 s on 4 vCPUs (Intel Xeon).", "r²SCAN single point, 2 runs (7 atoms): 8 s (4×4×4 k-mesh) and 13 s (245 k-points) on 4 vCPUs (Intel Xeon).", "r²SCAN single point with band energies, 2 runs (7 atoms, 4×4×4 k-mesh): 7 s (bands at 3 k-points) and 16 s (bands at 62 k-points) on 4 vCPUs (Intel Xeon).", "r²SCAN+SOC single point with band energies (7 atoms, 4×4×4 k-mesh, with a search for the band edges over many further k-points): 8 s on 16 vCPUs (AMD EPYC).", "Together these used 29 vCPU-minutes."]}}